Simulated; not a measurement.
{"formula": "Li2FeO3", "space_group": "C2", "property": "relaxed structure and formation energy", "method": {"name": "r²SCAN+U (U = 2.5 eV on Fe)", "program": "dft", "known_error": "On oxides and halides with a U in our tests, it missed measured formation enthalpies by 0.03 eV per atom and volumes by 1% on average. Its competing phases and elements may have used any of our builds. Put on one zero, their energies agreed within 0.13 meV per atom in nine of ten, but about one magnetic run in fifty ended in another state."}, "notes": ["A learned potential took the relaxation's first steps, and DFT finished it. No distortion of lower symmetry was looked for, except any that an order of spins or orbitals brings, so the crystal may be unstable against one.", "The hull is built from a list of measured and predicted phases of these elements, in the same method. Most of those were relaxed by a learned potential and then loosely by DFT, which in a few left the potential's cell as it was.", "The energies of the metals with a U, and of O₂, F₂ and Cl₂, each have a shift that is fitted to measured formation enthalpies.", "A label such as Li1 counts that element's sites, in the structure's order.", "The formation energy is relative to bcc Li, Fe's fitted energy and O₂'s fitted energy.", "Its gap is called direct or indirect in the zone of the magnetic cell, which is twice as large as the crystal's primitive cell and folds its bands.", "In our tests on oxides, the gap in r²SCAN with a U missed measured ones by 0.5 eV on average, and was about as often too wide as too narrow.", "r²SCAN+U can choose the wrong magnetic order, or give one to a crystal that really has none."], "values": {"formation_energy_eV_per_atom": -1.858, "energy_above_hull_meV_per_atom": 0, "band_gap_eV": 1.11, "gap_is_direct": false, "least_direct_gap_eV": 1.17, "density_g_per_cm3": 3.81, "volume_Å3_per_atom": 8.54, "magnetic_order": "antiferromagnetic", "kind_of_order_is_decided_in_this_method": true, "net_moment_μB_per_formula_unit": 0.0, "dimensions_of_bonding": 3, "is_polar": true, "nearest_neighbours_Å": {"Fe–O": 1.86, "Li–O": 2.01}, "neighbours": {"Li1": "6 O (2 at 2.01, 2 at 2.02 and 2 at 2.31 Å) [LiO₆ octahedron, uneven bonds, angles 83 to 99°]", "Li2 and Li3": "6 O at 2.03 to 2.23 Å [LiO₆ octahedron, angles 80 to 101°]", "Li4": "6 O (2 at 2.07, 2 at 2.09 and 2 at 2.10 Å) [LiO₆ octahedron, angles 81 to 96°]", "Fe1": "6 O (2 at 1.86, 2 at 1.87 and 2 at 1.89 Å) [FeO₆ octahedron]", "Fe2": "6 O (4 at 2.00 and 2 at 2.02 Å) [FeO₆ octahedron, angles 80 to 94°]", "O1, O2 and O3": "2 Fe at 1.86 to 2.02 Å and 4 Li at 2.01 to 2.31 Å"}, "shortest_distances_of_other_pairs_Å": {"Li–Li": 2.76, "Li–Fe": 2.83, "Fe–Fe": 2.89}, "lowest_mixture_of_other_formulas": [{"formula": "Li3FeO4", "space_group": "P2/c", "share_of_atoms": 0.667, "formation_energy_eV_per_atom": -1.812, "structure_is_by_analogy": true}, {"formula": "LiFeO2", "space_group": "I4_1/amd", "share_of_atoms": 0.333, "formation_energy_eV_per_atom": -1.949, "structure_is_from": "the Materials Project"}], "energy_above_that_mixture_meV_per_atom": 0}, "structure": {"cell": {"a": 5.009, "b": 8.672, "c": 5.01, "beta": 109.6}, "sites": [["Li", "2a", 0, 0, 0], ["Li", "2a", 0, 0.3179, 0], ["Li", "2a", 0, 0.6439, 0], ["Li", "2b", 0, 0.4848, 0.5], ["Fe", "2b", 0, 0.1524, 0.5], ["Fe", "2b", 0, 0.8191, 0.5], ["O", "4c", 0.22, 0.9945, 0.7313], ["O", "4c", 0.2322, 0.1579, 0.2771], ["O", "4c", 0.2382, 0.3011, 0.7287]], "relaxed_in": "r²SCAN+U (U = 2.5 eV on Fe)", "before_relaxation": {"source": "a calculated one from the Materials Project", "space_group": "C2", "cell": {"a": 5.091, "b": 8.802, "c": 5.108, "beta": 109.71}, "sites": [["Li", "2a", 0, 0, 0], ["Li", "2a", 0, 0.3204, 0], ["Li", "2a", 0, 0.6465, 0], ["Li", "2b", 0, 0.4874, 0.5], ["Fe", "2b", 0, 0.1547, 0.5], ["Fe", "2b", 0, 0.8213, 0.5], ["O", "4c", 0.22, 0.9954, 0.7317], ["O", "4c", 0.2331, 0.1613, 0.2774], ["O", "4c", 0.2417, 0.3043, 0.7288]]}}, "notes_on_the_results": {"notes": ["Through their 6 O, Li1 to Li3 each share edges with 8 Li and 4 Fe, and corners with 2 Li (Li–O–Li 169 to 172°) and 4 Fe. Through its 6 O, Li4 shares edges with 6 Li and 6 Fe, and corners with 6 Li (Li–O–Li 169 to 172°). Through its 6 O, each Fe shares edges with 9 Li and 3 Fe, and corners with 6 Li.", "Another structure of this formula, one from the Materials Project in space group P-1, lies 2 meV per atom below the crystal, which counts as a tie, and has nearly the same volume.", "Occupations of the d shells' natural orbitals, out of 1 for each spin, with U = 2.5 eV on Fe: Fe1, majority 1.00 × 3, 0.70, 0.69 and minority 0.43 × 2, 0.21, 0.20 × 2; Fe2, majority 1.00 × 3, 0.99 × 2 and minority 0.27 × 2, 0.10 × 2, 0.09."]}, "run_times": {"relaxation_and_ground_state": ["r²SCAN+U single point, 13 runs (12 atoms): from 17 s to 54 s (both of those: 100 k-points, spin-polarised) on 4 vCPUs (Intel Xeon), summing to 6.1 min.", "r²SCAN+U single point, 15 runs (spin-polarised): from 7 s (24 atoms, 60 k-points, light settings) to 36 s (12 atoms, 8×8×8 k-mesh) on 16 vCPUs (Intel Xeon), summing to 3.8 min.", "r²SCAN+U relaxation, 7 runs (spin-polarised): from 19 s (12 atoms, 192 k-points, 8 steps) to 45 s (12 atoms, 192 k-points, 12 steps) on 16 vCPUs (Intel Xeon), summing to 3.6 min.", "r²SCAN+U search for the lowest filling of the orbitals (12 atoms, 3×3×3 k-mesh, spin-polarised, light settings): 5.3 min on 4 vCPUs (Intel Xeon).", "r²SCAN+U single point with band energies, 2 runs (24 atoms, 256 k-points, spin-polarised): 37 s (bands at 21 k-points) and 50 s (bands at 78 k-points) on 16 vCPUs (Intel Xeon).", "Together these used 3.1 vCPU-hours."]}}